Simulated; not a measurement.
{"formula": "Cs2HgNpCl6", "space_group": "Pmmn", "property": "magnetic ground state among collinear orders", "method": {"name": "r²SCAN+rVV10", "program": "dft", "known_error": "On compounds of Ce, Yb and the actinides in our tests, it told rightly whether a magnet has a net moment or is an antiferromagnet in 29 of 41, and gave moments to 30 of 43 that have no magnetic order."}, "notes": ["The moments are spins alone, and a site's is that within a sphere whose radius is about 0.4 of its atom's shortest bond.", "The values with spin–orbit coupling rest on a further run, with no atom moved and the spins started along c. All the others leave it out. A small change in an actinide's spin doesn't show that the coupling matters little.", "A partly filled 5f shell has several states in r²SCAN, and a calculation can end in one that is up to 0.1 eV per atom above the lowest, with another gap and another ranking of the magnetic orders.", "The moments on neptunium are the spins alone, without the orbital moment, which opposes the spin and is usually as large or larger. The real moments on neptunium, and their order, may be quite different, or they may vanish.", "r²SCAN puts the filled 5f levels of neptunium too high and the empty ones too low, so the real gap may be much wider than r²SCAN's, as it was by 1.5 to 2 eV in our tests of three dioxides."], "caution": "Some of these results are doubtful; see the notes after them.", "structure": {"origin_choice": 2, "cell": {"a": 7.338, "b": 11.099, "c": 9.706}, "sites": [["Cs", "4e", 0.25, 0.0081, 0.1935], ["Hg", "2a", 0.25, 0.25, 0.6619], ["Np", "2b", 0.25, 0.75, 0.8261], ["Cl", "4e", 0.25, 0.5151, 0.8339], ["Cl", "4f", 0.0054, 0.25, 0.3585], ["Cl", "4f", 0.5025, 0.25, 0.9806]], "relaxed_in": "r²SCAN+rVV10", "starting_structure": "a calculated one from the Alexandria database"}, "values": {"magnetic_order": "ferromagnetic", "kind_of_order_is_decided_in_this_method": false, "net_moment_μB_per_formula_unit": 3.0, "magnetisation_T": 0.088, "site_moments_μB": {"Np": 2.86}, "with_spin_orbit": {"sizes_of_spin_moments_μB": {"Np": 2.72}, "net_spin_moment_μB_per_formula_unit": 2.87}, "without_it_on_the_same_k_points": {"sizes_of_spin_moments_μB": {"Np": 2.86}, "net_spin_moment_μB_per_formula_unit": 3.0}}, "ground_state": {"method": "r²SCAN+rVV10", "program": "dft", "energy_above_hull_meV_per_atom": 116}, "notes_on_the_results": {"notes": ["By their coarse meshes of k-points, the list's energies can be several meV off.", "The crystal's strongest bonds, judged by their lengths, formed layers before its relaxation, and now form a three-dimensional network.", "The magnetic order is undecided, since the lowest states are too close to rank with confidence. One of them has opposed spins and no net moment, and the values are for another.", "This is the lowest state found from 13 collinear starts. The list's distances and energies, per Np, are from rougher runs with fewer k-points, on the structure relaxed from parallel spins. With the full k-points, and relaxed only where that promised a gain, the best other state lies within 0.1 meV per Np of it. The gap depends on the order: in r²SCAN+rVV10 and on the same k-points, another state, with opposed spins and no net moment, has a gap that is 0.06 eV wider. The list leaves out further states, from +190 up."]}}